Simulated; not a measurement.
{"formula": "HgZnTe2", "space_group": "R3m", "property": "phonon spectrum", "method": {"name": "harmonic phonons by finite displacements in r²SCAN+rVV10", "program": "The DFT code for the forces and phonopy 4.13 for the dynamical matrices, with our own scripts for the force constants, their interpolation and the sums", "known_error": "In our tests of r²SCAN on insulators without moments, the highest optical frequency at Γ, without any longitudinal shift, was typically 1.3% from the measured one (91 crystals) and the entropy at 298 K 1.2% (62), with nine in ten within about 6 and 4%, but one soft polar mode was 30% too low. Those tests had phonopy's usual interpolation, and not this one, which hasn't been tested against measurement. It's least sure for the softest sound waves, which it can make too stiff or too soft, and so for the displacements, above all in layers, chains or molecules."}, "notes": ["The force constants are from frozen waves at 4 distinct wavevectors, on a superlattice that is at least 8 Å across.", "The LO–TO splitting is from Born charges and ε∞ found by perturbation theory with r²SCAN.", "The optical frequencies at Γ are without the shift of the longitudinal modes.", "On a superlattice under 10 Å across the displacements may be off by 5% or more, since it has few of the long waves on which they rest.", "The sums over the modes are given whether or not the crystal survives to each temperature, and leave out anharmonicity and thermal expansion.", "An instability between the calculated wavevectors could be missed, as could a weak one to a uniform strain.", "The Debye temperature is that of a Debye spectrum with the same mean frequency, and can lie far from the usual one, which rests on the sound waves.", "Wavevectors q are in the reciprocal axes of the conventional cell.", "The values leave out spin–orbit coupling.", "The remaining notes are on the crystal's structure and ground state.", "The ground state's two gaps alone don't show whether spin–orbit coupling has inverted the bands.", "With spin–orbit coupling a gap in r²SCAN+rVV10 is usually too narrow, unless the bands are inverted, so it needn't be nearer the real one than the gap without."], "caution": "The crystal's structure or ground state is in some doubt; see the notes after the results.", "structure": {"cell": {"a": 4.449, "c": 21.911}, "sites": [["Hg", "3a", 0, 0, 0], ["Zn", "3a", 0, 0, 0.4967], ["Te", "3a", 0, 0, 0.1277], ["Te", "3a", 0, 0, 0.6167]], "relaxed_in": "r²SCAN+rVV10", "starting_structure": "a calculated one from the Alexandria database"}, "values": {"has_imaginary_modes": false, "highest_frequency_cm-1": 190, "optical_frequencies_at_gamma_cm-1": [26, 26, 102, 124, 124, 140, 162, 162, 175], "highest_longitudinal_frequency_at_gamma_cm-1": 190, "frequencies_at_zone_boundary_cm-1": {"q = (0, 1/2, 1)": [11, 21, 36, 46, 104, 127, 135, 137, 148, 156, 161, 173], "q = (1/2, 0, 1/2)": [16, 34, 51, 52, 99, 117, 132, 137, 154, 155, 157, 176], "q = (0, 0, 3/2)": [19, 19, 30, 30, 63, 87, 124, 124, 146, 161, 161, 190]}, "dispersion_cm-1": {"(ζ, 0, 0)": {"ζ = 0": [0, 0, 0, 26, 27, 102, 124, 133, 140, 162, 175, 176], "ζ = 3/8*": [15, 32, 47, 48, 96, 115, 130, 135, 152, 156, 162, 175], "ζ = 3/4*": [18, 23, 43, 51, 80, 97, 131, 134, 145, 158, 164, 181], "ζ = 9/8*": [16, 27, 33, 40, 56, 94, 126, 129, 143, 160, 165, 186], "ζ = 3/2": [11, 21, 36, 46, 104, 127, 135, 137, 148, 156, 161, 173]}, "(ζ, ζ, 0)": {"ζ = 0": [0, 0, 0, 26, 27, 102, 124, 133, 140, 162, 175, 176], "ζ = 1/6*": [20, 31, 44, 52, 79, 107, 129, 134, 148, 159, 166, 174], "ζ = 1/4*": [24, 34, 46, 72, 95, 115, 127, 140, 151, 155, 161, 173], "ζ = 1/3*": [21, 36, 44, 83, 100, 118, 127, 142, 147, 151, 163, 173], "ζ = 1/2": [11, 21, 36, 46, 104, 127, 135, 137, 148, 156, 161, 173]}, "(0, 0, ζ)": {"ζ = 0": [0, 0, 0, 26, 26, 107, 124, 124, 144, 162, 162, 190], "ζ = 3/8*": [8, 8, 20, 26, 26, 106, 124, 124, 145, 162, 162, 190], "ζ = 3/4*": [14, 14, 28, 28, 39, 100, 124, 124, 145, 161, 161, 190], "ζ = 9/8*": [17, 17, 29, 29, 55, 92, 124, 124, 145, 161, 161, 190], "ζ = 3/2": [19, 19, 30, 30, 63, 87, 124, 124, 146, 161, 161, 190]}}, "density_of_states": {"bin_width_cm-1": 10, "percent_of_modes": [0, 6, 7, 6, 9, 3, 2, 2, 2, 5, 4, 4, 5, 11, 8, 10, 8, 7, 1, 0]}, "mean_frequency_cm-1": 104, "mean_frequency_by_element_cm-1": {"Hg": 63, "Zn": 130, "Te": 112}, "debye_temperature_of_the_mean_frequency_K": 200, "widest_gap_cm-1": 0, "zero_point_energy_meV_per_atom": 19.4, "vibrational_free_energy_meV_per_atom": {"50 K": 17, "100 K": 8, "200 K": -25, "298 K": -69, "600 K": -248, "1000 K": -546}, "vibrational_entropy_J_per_K_mol_atoms": {"50 K": 11.3, "100 K": 22.9, "200 K": 38.2, "298 K": 47.8, "600 K": 65.0, "1000 K": 77.7}, "isochoric_heat_capacity_J_per_K_mol_atoms": {"50 K": 12.9, "100 K": 20.1, "200 K": 23.5, "298 K": 24.3, "600 K": 24.8, "1000 K": 24.9}, "isochoric_specific_heat_at_298_K_J_per_g_K": 0.186, "mean_on_site_force_constant_N_per_m": {"Hg": 74, "Zn": 75, "Te": 111}, "rms_displacement_along_one_axis_at_298_K_Å": {"Hg": 0.203, "Zn": 0.146, "Te": 0.144}, "rms_displacement_along_one_axis_at_0_K_Å": {"Hg": 0.048, "Zn": 0.052, "Te": 0.043}, "rms_displacement_by_axis_at_298_K_Å": {"Hg": {"c": 0.194, "perpendicular to c": 0.207}, "Zn": {"c": 0.151, "perpendicular to c": 0.143}, "Te": {"c": 0.141, "perpendicular to c": 0.146}}}, "ground_state": {"method": "r²SCAN+rVV10", "program": "dft", "energy_above_hull_meV_per_atom": 22, "magnetic_order": "none"}, "notes_on_the_results": {"notes": ["For the interpolation, each force constant, apart from the dipoles' part, which is summed by Ewald's method, is shared among its pair's periodic images, with weights that fall as the seventh power of their distance, and the shares are then adjusted to meet Born and Huang's conditions of rotational invariance and zero stress. That leaves the modes at the superlattice's own wavevectors as they were calculated.", "The zone's boundary is listed only where a wave doubles the cell. The softest mode there has 74% of its kinetic energy on Hg and 26% on Te, and moves the atoms mostly perpendicular to c. Hg moves furthest.", "The spectrum has no gap wider than 6 cm⁻¹.", "The dispersion's lines are in the reciprocal axes of the conventional cell, and run from Γ up to the wave that doubles the primitive cell. A point with * is interpolated, which is least sure for the lowest branches, and can make a real mode imaginary, or an imaginary one real. At ζ = 0 the longitudinal modes have their shift for that direction. On a superlattice under 10 Å across, a low mode with * can be off by half or more, as one was in our test of HfVGe.", "The remaining notes are on the crystal's structure and ground state.", "Another structure of this formula, one built by analogy in space group I-42d, lies 19 meV per atom below the crystal.", "In r²SCAN+rVV10, a gap as narrow as this crystal's is often half the real one, or less."]}, "run_times": {"this_property": ["r²SCAN+rVV10 single point (4 atoms, 512 k-points): 15 s on 4 vCPUs (AMD EPYC).", "r²SCAN+rVV10 single point, 28 runs: from 10 s (4 atoms, 512 k-points) to 21 s (8 atoms, 256 k-points) on 16 vCPUs (AMD EPYC), summing to 7.5 min.", "r²SCAN DFPT permittivity and Born charges with their ground state (4 atoms, 338 k-points, further k-points of its own for the field's response): 47 s on 16 vCPUs (AMD EPYC).", "phonopy, phonon spectrum and thermal properties from given force constants (4 atoms): 2 s on 4 vCPUs (AMD EPYC).", "phonopy, phonon spectrum and thermal properties from given force constants (4 atoms): 1 s on 1 vCPU (Intel Xeon).", "phonopy, phonon density of states from given force constants (4 atoms): 1 s on 1 vCPU (Intel Xeon).", "phonopy, phonon dispersion from given force constants (4 atoms): 1 s on 1 vCPU (Intel Xeon).", "Together these used 2.2 vCPU-hours."]}}